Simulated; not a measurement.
{"formula": "CdZnSe2", "space_group": "I-42d", "property": "point defect", "of": {"defect": "interstitial Se"}, "method": {"name": "r²SCAN+rVV10 supercell at one k-point, searched from several starting structures in PBEsol, corrected for its size, and set against HSE06's band edges", "program": "VASP 6.6.1, with our DFT code for the band edges and the permittivity, and pydefect 0.10.1 for the correction", "known_error": "This sort of defect wasn't checked systematically, but donors' levels deeper than 0.1 eV were 0.4 eV from measured ones on average, and anion vacancies' 0.6 eV; formation energies were 0.5 eV off for Schottky and Frenkel pairs, nearly all in halides, and a like calculation of neutral oxygen vacancies was 0.8 eV off."}, "notes": ["Charges from +2 to −2 were calculated, in a supercell of 48 atoms whose images lie 11.0 Å apart. There, at one mean-value k-point, away from Γ, VASP relaxed 16 defect structures with PBEsol, and then, with r²SCAN+rVV10, the best at each charge that the defect held. A relaxation stops, often at its first step in the second functional, once it is predicted to gain under 4 meV more in the first or 8 meV in the second, and that gain is counted. One that runs out of steps may have up to 50 meV left. The size correction (after Kumagai and Oba) uses a static permittivity of 9.7.", "The remaining notes are on the crystal's structure and ground state.", "The gap in r²SCAN+rVV10 is typically 20 to 30% too narrow, by our tests."], "caution": "Some of these results are doubtful; see the notes after them.", "structure": {"cell": {"a": 5.895, "c": 11.604}, "sites": [["Cd", "4a", 0, 0, 0], ["Zn", "4b", 0, 0, 0.5], ["Se", "8d", 0.278, 0.25, 0.125]], "relaxed_in": "r²SCAN+rVV10", "starting_structure": "a calculated one from the Alexandria database"}, "values": {"host_band_gap_eV": 1.9, "stable_charges": [2, 1, 0], "transition_levels": [{"charges": "+2/+1", "above_valence_band_eV": 0.15, "below_conduction_band_eV": 1.75}, {"charges": "+1/0", "above_valence_band_eV": 0.37, "below_conduction_band_eV": 1.53}], "formation_energy_with_fermi_level_at_valence_band_top_eV": {"+2": 1.34, "+1": 1.49, "0": 1.86}, "formation_energy_with_fermi_level_in_mid_gap_eV": 1.86, "growth_for_these_energies": {"favours_the_defect": "most", "chemical_potentials_from_elements_at_0_K_eV": {"Se": 0.0}, "in_equilibrium_with": ["elemental Se"]}, "opposite_growth": {"chemical_potentials_from_elements_at_0_K_eV": {"Se": -1.45}, "in_equilibrium_with": ["elemental Cd", "solid CdSe from the Materials Project"], "adds_to_formation_energy_eV": 1.45}, "unpaired_electrons": {"+2": 0, "+1": 1, "0": 0}, "capture_of_a_carrier": {"charge_before": 1, "captures": "electron", "zero_phonon_line_eV": 1.53, "relaxation_energy_eV": 0.25, "mean_phonon_energy_meV": 22, "huang_rhys_factor": 11.0, "classical_barrier_to_nonradiative_capture_eV": 1.68, "emission_peak_if_radiative_eV": 1.29, "emission_width_at_300_K_eV": 0.27}}, "ground_state": {"method": "r²SCAN+rVV10", "program": "our DFT code", "energy_above_hull_meV_per_atom": 4, "magnetic_order": "none"}, "notes_on_the_results": {"notes": ["Aligned by the mean electrostatic potential, HSE06's valence-band top lies 0.30 eV below r²SCAN+rVV10's, and its conduction-band bottom 0.25 eV above r²SCAN+rVV10's, whose gap is 1.35 eV with the supercell's settings. Unless it is said below, a deep level stays put while those edges move, so its depth changes by that edge's shift.", "At a charge of 0, it has 1 Zn at 2.36 Å, 1 Se at 2.42 Å and 2 Cd at 2.80 to 2.89 Å, and one Se atom has moved 1.3 Å away from it. At a charge of +1, with one unpaired electron and 71% of the atoms' spin on two Se, it has 1 Se at 2.33 Å and 1 Zn at 2.42 Å, and one Se atom has moved 1.3 Å away from it. At a charge of +2, it has 2 Se at 2.43 Å and 1 Cd at 2.70 Å, and one Cd atom has moved 1.7 Å away from it.", "These energies put the crystal 4 meV per atom above its competing phases of other formulas, which is within the functional's error, so it is taken as level with them, which narrows the chemical potentials' range or fixes them.", "At a charge of +1 the defect can capture an electron from the conduction-band bottom, which frees 1.53 eV. The atoms then move, by 3.1 amu^½ Å in mass-weighted distance, and give 0.25 eV to phonons, so the emission peaks at 1.29 eV. Of that relaxation, 0.10 eV is the correction for the cell's size, mostly for the ions' polarisation beyond it. The motion and its forces are only those within the cell. By the forces that set off that motion, the phonons' mean energy is 22 meV, and so the Huang–Rhys factor is 11. That makes the band 0.17 eV wide at half its height in the cold, and 0.27 eV at 300 K. The two states' parabolas cross 1.7 eV up, which is the classical barrier to capture without light. Any error in HSE06's gap passes into these energies. Stiff modes rule the phonons' mean energy, so the Huang–Rhys factor is a lower bound. In our tests in GaN, this method's emission peaks were 0.15 to 0.9 eV too low.", "That near the valence-band top, and at so high a charge, (+2/+1) may not lie in the gap at all, given the error of the correction for the cell's size.", "With the Fermi level at the valence-band top, the formation energy is 5.05 eV at a charge of −1 and 7.08 eV at −2. By these runs those charges are never stable, and in a larger cell the defect may not keep them.", "The level (+2/+1) lies inside r²SCAN's own valence band, and would leave the gap if it moved with that edge to HSE06's. The charge +1 is stable by only 0.11 eV, which is within this method's error, so it may not be stable at all. Each charge's spin was chosen at a k-point that splits degenerate levels, and in PBEsol unless another came close there, so a higher one may be the true one. Only its likeliest places were calculated, so a lower one may have been missed. Only the nearest neighbours are listed, so longer bonds may be left out."]}, "run_times": {"this_property": ["Our DFT code, r²SCAN single point, 2 runs (8 atoms): 6 s (75 k-points) and 8 s (200 k-points) on 4 vCPUs (AMD EPYC).", "Our DFT code, r²SCAN single point with band energies, 3 runs (8 atoms): from 6 s (75 k-points, bands at 3 k-points) to 10 s (5×5×5 k-mesh, bands at 4 k-points) on 4 vCPUs (AMD EPYC), summing to 26 s.", "Our DFT code, HSE06 single point (8 atoms, 75 k-points): 26 s on 16 vCPUs (AMD EPYC).", "Our DFT code, r²SCAN DFPT Γ-point phonons, permittivity and Born charges with their ground state (8 atoms, 147 k-points, further k-points of its own for the field's response): 54 s on 16 vCPUs (AMD EPYC).", "pydefect, finite-size charge corrections, 16 runs: 2 to 3 s each on 4 vCPUs (AMD EPYC), summing to 34 s.", "Its runs, timed or not, include those on the perfect crystal, and any on an element, but not those behind its hull of competing phases."]}}